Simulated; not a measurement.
{"formula": "Ba(OH)I", "space_group": "Pnma", "property": "lattice thermal conductivity", "of": {"temperature_K": 600}, "method": {"name": "the phonons' Boltzmann equation with three-phonon, four-phonon and isotope scattering, and wave-like tunnelling between branches, on forces from r²SCAN+rVV10", "program": "The DFT code, phono3py 4.13 and FourPhonon 1.3, with our own scripts for the force constants", "known_error": "In our tests near 300 K, some in PBEsol, crystals that were too anharmonic for this method or had imaginary modes came out at 0.3 to 4 times the measured value."}, "notes": ["The crystal is taken as perfectly ordered, and any mixing of its elements on one kind of site, as in a solid solution, would usually lower the conductivity, and greatly if their masses differ widely.", "Wavevectors q are in the reciprocal axes of the conventional cell.", "The values leave out spin–orbit coupling.", "The remaining notes are on the crystal's structure and ground state.", "The gap in r²SCAN+rVV10 is typically 20 to 30% too narrow, by our tests.", "With spin–orbit coupling a gap in r²SCAN+rVV10 is usually too narrow, so it needn't be nearer the real one than the gap without."], "caution": "Some of these results are doubtful; see the notes after them.", "structure": {"cell": {"a": 7.981, "b": 4.481, "c": 11.002}, "sites": [["Ba", "4c", 0.1884, 0.25, 0.0813], ["O", "4c", 0.3676, 0.25, 0.4646], ["H", "4c", 0.285, 0.25, 0.4005], ["I", "4c", 0.4695, 0.25, 0.8195]], "relaxed_in": "r²SCAN+rVV10", "starting_structure": "a calculated one from the Materials Project"}, "values": {"conductivity_W_per_m_K": null}, "ground_state": {"method": "r²SCAN+rVV10", "program": "dft", "energy_above_hull_meV_per_atom": 0, "magnetic_order": "none"}, "notes_on_the_results": {"notes": ["The conductivity isn't settled, since in displacements as large as thermal motion's at 600 K the cubic forces are 32.0% of the harmonic ones, and we trust force constants of the lattice at rest only up to 30%. The fitted force constants give no imaginary phonon.", "The calculation gives its phonons a mean width of 48.0% of their frequencies, counting none as over 100%, which is too wide for the method, whose limit is 8%. That width may be the method's error, since the crystal has stiff bonds, with phonons up to 3760 cm⁻¹, and where such bonds swing, as in a molecular ion, this method can overstate four-phonon scattering. Without four-phonon scattering, whose calculated rates are unsure once they are so high, the mean width would be 4.8%. The solution itself came to 0.35 W/(m K), as a mean over directions. That and the figures below may be far off, and count as no values. In our tests, crystals that were too anharmonic mostly came out at 0.4 to 0.9 times their measured conductivities, but CuI at 4 times. The force constants were fitted to the forces in 86 randomly displaced supercells, with Born charges found by perturbation theory with r²SCAN.", "By direction, the solution came to 0.37 W/(m K) along a, 0.30 along b and 0.39 along c.", "The heat capacity is 1.50 MJ/(m³ K). In displacements as large as classical thermal motion's, the cubic forces are 32% of the harmonic ones. The strongest bonds set that figure, which says little of a loosely held atom. Over all the modes, most of which carry little heat, the phonons' widths are on average 48.0% of their frequencies, and would be 4.8% without four-phonon scattering. Four-phonon collisions make 64% of the scattering of those that carry the heat.", "Half of the heat is carried by phonons below 26 cm⁻¹, and nine tenths below 271, in a spectrum that reaches 3760 and whose widest gap runs from 548 to 3759. Half is carried by free paths of over 1.3 nm, in modes that hold 0.75% of the heat capacity. Half is carried by phonons that are faster than 1.5 km/s, and half by those that live longer than 0.77 ps. These medians follow whichever modes still carry the heat, so more scattering can raise them.", "By frequency, in steps of 50 cm⁻¹ from zero, the shares of the heat are 58, 17, 8, 0, 3 and 11%, with 3% above 300. By branch, counted from the lowest at each wavevector, the first 6 carry 15, 10, 28, 1, 3 and 2%, and the other 42 together 41%.", "These are the 8 modes with the largest shares of the heat on this mesh of 455 wavevectors, each with its number of equivalent wavevectors, its frequency, speed and lifetime, and their joint share: branch 3 at q = (0, 0, 1/5), ×2, 15 cm⁻¹, 2.5 km/s, 16 ps, 8.4%; branch 3 at q = (0, 1/13, 0), ×2, 19 cm⁻¹, 3.3 km/s, 7.2 ps, 6.5%; branch 3 at q = (1/7, 0, 1/5), ×4, 24 cm⁻¹, 2.8 km/s, 4.2 ps, 4.7%; branch 3 at q = (1/7, 0, 0), ×2, 18 cm⁻¹, 3.0 km/s, 5.2 ps, 4.1%; branch 1 at q = (1/7, 0, 1/5), ×4, 12 cm⁻¹, 1.4 km/s, 7.5 ps, 2.1%; branch 1 at q = (0, 1/13, 1/5), ×4, 13 cm⁻¹, 1.5 km/s, 6.2 ps, 2.0%; branch 1 at q = (1/7, 0, 2/5), ×4, 19 cm⁻¹, 1.3 km/s, 9.3 ps, 1.9%; branch 3 at q = (0, 1/13, 1/5), ×4, 24 cm⁻¹, 2.9 km/s, 1.5 ps, 1.9%. The modes nearest Γ also stand for the longer waves that the mesh misses, so their shares, and those of the lowest frequencies, depend on the mesh. The four-phonon rates are sampled at random, so the lifetime and share of a mode that is scattered mostly that way can be far off.", "It would be 140% higher without four-phonon scattering, the same with one isotope of each element, and the same by relaxation times. The rise without four-phonon scattering is more than those collisions' share suggests, partly since it rests on modes with little other scattering, which are sampled coarsely. Tunnelling between modes gives 72% of it, or 0.26 W/(m K), which is left out of the shares of the heat above. Our own correction for the longest sound waves, which phono3py's mesh samples poorly, gives 4% of the conductivity. In grains of 100 nm, whose walls scatter every phonon, it is 0.35 W/(m K), or 100% as much. That includes 0.26 W/(m K) of tunnelling, which was calculated again with the walls' scattering added to the modes' widths. Of the heat in those grains, tunnelling aside, half is carried below 36 cm⁻¹ and nine tenths below 274, and the lowest three branches carry 49%. With tunnelling, the conductivity within such a grain is 0.37 W/(m K) along a, 0.30 along b and 0.37 along c. Tunnelling isn't calculated again for the mean values without four-phonon scattering and with one isotope of each element, but is held at 0.26 W/(m K).", "By the fitted force constants, the lowest optical mode at Γ is 36 cm⁻¹, moving the atoms mostly along c, with 54% of its kinetic energy on Ba and 43% on I; and the lowest mode of the waves that double the cell, at q = (0, 0, 1/2), is 23 cm⁻¹, moving the atoms mostly along a, with 52% of its kinetic energy on Ba and 42% on I. Under 40 cm⁻¹ the fit can be off by tens of cm⁻¹, and can hide a weak instability. A mode can be low because its atoms are heavy, so these shares needn't show which atom is held most loosely.", "At 600 K its phonons are strongly damped. Heat then also shifts their frequencies, which is left out, and can change the value by a third or more. The widths and the four-phonon share may be too high, and the conductivity too low, since the crystal has stiff bonds, with phonons up to 3760 cm⁻¹, and where such bonds swing, as in a molecular ion, this method can overstate four-phonon scattering. Hydrogen's zero-point motion is large, and its effect on the force constants is left out. In our test, r²SCAN gave LiH 1.5 times its measured conductivity, and NaH 3 times a pressed pellet's.", "A separate calculation of its harmonic spectrum, by frozen waves, found no imaginary mode at its own wavevectors."]}, "run_times": {"this_property": ["Drawing of randomly displaced supercells: 1 s on 4 vCPUs (AMD EPYC).", "r²SCAN+rVV10 single point, 82 runs: from 7 s (64 atoms, 2 k-points) to 24 s (80 atoms, 6 k-points) on 16 vCPUs (AMD EPYC), summing to 16 min.", "r²SCAN+rVV10 single point, 8 runs: from 15 s (48 atoms, 2 k-points) to 21 s (64 atoms, 1 k-point) on 4 vCPUs (AMD EPYC), summing to 2.5 min.", "r²SCAN DFPT permittivity and Born charges with their ground state (16 atoms, 30 k-points, further k-points of its own for the field's response): 22 s on 16 vCPUs (AMD EPYC).", "phono3py and FourPhonon, phonon Boltzmann transport with three-phonon scattering and randomly sampled four-phonon processes, after a fit of force constants to given forces (16 atoms, 455 three-phonon q-points): 3.5 min on 16 vCPUs (AMD EPYC).", "Together these used 5.5 vCPU-hours."]}}